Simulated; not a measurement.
{"formula": "BiZnO2F", "space_group": "P2_1/m", "property": "spin–orbit splittings at the band edges", "method": {"name": "r²SCAN with spin–orbit coupling", "program": "dft", "known_error": "In our tests on 11 semiconductors with no atom heavier than tellurium, r²SCAN's split-off energies were typically 5% under the measured ones (in Carrier and Wei, arXiv:cond-mat/0403409), while its gaps are usually too narrow, and its spin splittings have had only one test against measurement (Sakano et al., arXiv:1205.3005)."}, "notes": ["The bands, and so the gap, were made self-consistent with spin–orbit coupling, with no atom moved.", "The crystal has an inversion, which with time reversal keeps every level twofold, so no band's spins are split.", "Coordinates of k are in the reciprocal axes of the conventional cell.", "The remaining notes are on the crystal's structure and ground state.", "Without spin–orbit coupling, a wide gap in r²SCAN+rVV10 of an oxide of Bi is typically within about 10% of the measured edge of absorption.", "With spin–orbit coupling a gap in r²SCAN+rVV10 is usually too narrow, so it needn't be nearer the real one than the gap without."], "structure": {"cell": {"a": 4.921, "b": 3.959, "c": 7.356, "beta": 87.54}, "sites": [["Bi", "2e", 0.2444, 0.25, 0.3579], ["Zn", "2e", 0.1312, 0.25, 0.8741], ["O", "2e", 0.9728, 0.25, 0.6133], ["O", "2e", 0.9922, 0.25, 0.1354], ["F", "2e", 0.52, 0.25, 0.8265]], "relaxed_in": "r²SCAN+rVV10", "starting_structure": "a calculated one from the Open Quantum Materials Database"}, "values": {"r²SCAN_gap_without_the_coupling_eV": 3.39, "r²SCAN_gap_with_the_coupling_eV": 3.21, "valence_top_at": "zone-boundary point k = (0.5, 0.5, 0)", "conduction_bottom_at": "near k = (0.19, 0, −0.17)", "valence_spin_splitting_meV": 0, "valence_spin_splitting_coefficient_α_eV_Å": 0, "conduction_spin_splitting_meV": 0, "conduction_spin_splitting_coefficient_α_eV_Å": 0}, "ground_state": {"method": "r²SCAN+rVV10", "program": "dft", "energy_above_hull_meV_per_atom": 73, "magnetic_order": "none"}, "notes_on_the_results": {"notes": ["Without the coupling, neither edge is a threefold level that lies clear of the other bands, so no split-off energy is given."]}, "run_times": {"this_property": ["r²SCAN single point, 2 runs (10 atoms): 9 s (72 k-points) and 12 s (280 k-points) on 4 vCPUs (AMD EPYC).", "r²SCAN single point with band energies, 4 runs (10 atoms, 72 k-points): from 7 s (bands at 21 k-points) to 11 s (bands at 128 k-points) on 4 vCPUs (AMD EPYC), summing to 36 s.", "r²SCAN+SOC single point with band energies (10 atoms, 72 k-points, with a search for the band edges over many further k-points): 9 s on 16 vCPUs (AMD EPYC).", "Together these used 6.2 vCPU-minutes."]}}